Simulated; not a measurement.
{"formula": "Ir3Se8", "space_group": "R-3", "property": "electric field gradients and quadrupole couplings", "method": {"name": "r²SCAN", "program": "dft", "known_error": "These runs use's own PAW data, which differ from the ground state's."}, "notes": ["The gradients are for atoms at rest. Vzz is the tensor's principal value of largest size. A coupling is the size of eQVzz/h, for the isotope's tabulated quadrupole moment Q (Stone, IAEA, INDC(NDS)-0833, 2021). A site's number counts its element's sites in the structure's order.", "Spin–orbit coupling is left out, which can move the gradients at and beside Ir. In our tests it moved some heavy elements' by next to nothing, and Bi's in Bi₂Se₃ by over half."], "caution": "Some of these results are doubtful; see the notes after them.", "structure": {"cell": {"a": 8.519, "c": 10.394}, "sites": [["Ir", "9d", 0.5, 0, 0.5], ["Se", "6c", 0, 0, 0.1264], ["Se", "18f", 0.0101, 0.2571, 0.3733]], "relaxed_in": "r²SCAN", "starting_structure": "a calculated one from the Materials Project"}, "values": {"sites": {"Ir": {"Vzz_1e21_V_per_m2": 9.58, "asymmetry": 0.83, "Vzz_axis": "at right angles to c", "isotope": "191Ir", "quadrupole_coupling_size_MHz": 189, "highest_NQR_line_MHz": 105}, "Se1": {"Vzz_1e21_V_per_m2": 7.48, "asymmetry": 0.0}, "Se2": {"Vzz_1e21_V_per_m2": 32.1, "asymmetry": 0.91}}}, "ground_state": {"method": "r²SCAN", "program": "dft", "energy_above_hull_meV_per_atom": 0, "magnetic_order": "none"}, "notes_on_the_results": {"notes": ["By Löwdin's projections in the DFT code, Ir's d orbitals hold 7.94 electrons, and dxy + dx²−y² − (dxz + dyz)/2 − dz² is +0.07, with z along the axis of Vzz. These counts move charge from anions to cations, so they compare only between sites with like neighbours, and to about 0.03 electron. A positive imbalance makes Vzz more positive, but uneven p orbitals, which aren't counted, often outweigh it.", "The gradient at Ir is less sure than the known error says.", "At Se1 and Se2, a coarser mesh of k-points may change the gradient by up to a quarter, or by 0.04 × 10²¹ V/m² where it is small.", "Where the asymmetry is near 1, Vzz's sign and axis say little."]}, "run_times": {"this_property": ["r²SCAN single point with electric field gradients (11 atoms, 864 k-points): 98 s on 4 vCPUs (Intel Xeon).", "r²SCAN single point with electric field gradients on a coarser k-mesh as a check (11 atoms, 432 k-points): 28 s on 4 vCPUs (Intel Xeon).", "r²SCAN single point (11 atoms, 432 k-points): 18 s on 16 vCPUs (Intel Xeon).", "Together these used 13 vCPU-minutes."]}}